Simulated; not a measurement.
{"formula": "Pd3B", "space_group": "Pnma", "property": "dilute substitutional solute", "of": {"solute": "S"}, "method": {"name": "r²SCAN supercell, relaxed in a fixed cell and corrected for its strain", "program": "dft", "known_error": "In pure non-magnetic metals, plain r²SCAN missed 22 measured heats of solution by 0.13 eV on average and up to 0.5, 32 changes of volume by 0.6 Å³ and up to 3.8, with transition metals' the worst, and 18 bindings with a vacancy by 0.07 eV and up to 0.2, and all three heats at saturation were 0.3 to 0.7 eV too high; no compound was checked."}, "notes": ["One atom of S took the place of one of B or Pd in a supercell of 64 atoms that repeats every 9.7 Å, and the atoms were relaxed in the fixed cell. Each of three unlike sites was calculated.", "An element's sites are numbered in the order in which the structure lists them."], "structure": {"cell": {"a": 5.483, "b": 7.629, "c": 4.862}, "sites": [["Pd", "4c", 0.0387, 0.25, 0.1587], ["Pd", "8d", 0.1791, 0.0718, 0.6762], ["B", "4c", 0.3886, 0.25, 0.9349]], "relaxed_in": "r²SCAN", "starting_structure": "a measured one from the Crystallography Open Database"}, "values": {"replaces": "B", "heat_of_solution_from_its_element_eV": -0.18, "chemical_potential_of_the_replaced_atom_for_that_heat_from_its_element_eV": -0.56, "heat_of_solution_at_saturation_eV": 0.58, "change_of_volume_Å3_per_solute_atom": 9.0}, "ground_state": {"method": "r²SCAN", "program": "dft", "energy_above_hull_meV_per_atom": 0, "magnetic_order": "none"}, "notes_on_the_results": {"notes": ["Its heat of solution on B is −0.18 eV, counted from orthorhombic S₈ (space group Fddd), so dissolving it gives off heat. That is for the growth of the host that favours the solute most, with a chemical potential, counted from the element at 0 K, of −0.56 eV for B, in equilibrium with solid Pd₄B from Alexandria. The heat would be 1.30 eV on Pd1 and 1.36 eV on Pd2, in the growth that favours each. So those differences needn't be site preferences. The S prefers the site of B to that of Pd1 by 1.55 eV where the host is grown poorest in B, and the site of B to that of Pd1 by 1.29 eV where it is poorest in Pd. At saturation the heat on B is 0.58 eV, with chemical potentials, counted from the elements at 0 K, of −0.77 eV for S and −0.56 eV for B, in equilibrium with solid Pd₄B from Alexandria and solid PdS from the Materials Project. That heat depends on how stable solid Pd₄B really is, for which only a predicted structure was used. The higher the heat at saturation, the less dissolves.", "With the S on B, relaxing moves the nearest atoms: 6 Pd by 0.09 to 0.22 Å outwards. The S ends 0.13 Å off the site, and as nearest neighbours has 8 Pd at 2.26 to 2.68 Å. By the cell's stress and the host's bulk modulus, each atom of S would swell the crystal by 9.0 Å³, or 71% of a mean atom's volume. For the fixed cell's strain, 0.04 eV has been taken off its energy there. For a large misfit, larger cells changed the heats by up to 0.2 eV in our three tests, and may change them by more. This state has no moments, and no run started with one on the solute.", "On Pd1 the S would change the volume by +5.9 Å³, ends 0.77 Å off the site, and has 1 B at 1.88 Å. On Pd2 it would change the volume by +5.4 Å³, ends 0.71 Å off the site, and has 1 B at 1.92 Å.", "No site between the atoms was calculated. Each cell was relaxed again after the S had been pushed 0.3 Å off its place, so that no symmetry could hold it. That gained no more than 0.02 eV. A lower form may still have been missed. Zero-point motion and the entropy of vibrations are left out."]}, "run_times": {"this_property": ["Choice of a supercell: 2 s on 16 vCPUs (AMD EPYC).", "r²SCAN single point, 9 runs: from 18 s (16 atoms, 768 k-points) to 6.2 min (64 atoms, 192 k-points) on 16 vCPUs (AMD EPYC), summing to 21 min.", "r²SCAN relaxation in a fixed cell, 9 runs (64 atoms, 3×3×3 k-mesh): from 63 s (4 steps) to 2.8 min (8 steps) on 16 vCPUs, summing to 17 min.", "Together these used 10 vCPU-hours.", "Its runs, timed or not, include those on the perfect crystal, but not any shared ones behind its elements' energies and its competing phases."]}}